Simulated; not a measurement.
{"formula": "Nb3Fe8Ir", "space_group": "P3m1", "property": "orbital make-up of the electronic states", "method": {"name": "r²SCAN, with Löwdin's projections of the states", "program": "our DFT code", "known_error": "In our tests on 61 crystals, our DFT code and VASP agreed within 0.05 eV on a centre and 1 point on a share nine times in ten, but another choice of orbitals often changes a share by 10 to 60% of itself, and typically moves a centre by 0.1 eV, or by 0.3 for an early metal's d and 0.7 for a metal's p."}, "notes": ["Our DFT code projects the states on free atoms' orbitals, made orthogonal by Löwdin's method, and our own script averages over energy, so counts and shares are approximate.", "A shell's centre is the mean energy of the middle 80% of its filled states, over all its element's atoms, and its marks are the means around their 10% and 90% points. Its count includes its share of the bonds, so a formally empty shell has one too.", "Energies are from the Fermi level, and states are counted down to −12 eV, or −17 for Nb 4d. A shell may have gaps between its marks, so its centre is a mean and needn't be a level. Weight in a distant band can pull a mark far out, and the centre too.", "Densities of states are of both spins, and are converged to about 5%, except beside narrow peaks and in dips. Those at the Fermi level are averaged over about 0.1 eV, so beside a steep edge they take in its tail.", "The rest of the states lies in shells that aren't named, such as most elements' outer s, or in no orbital, as between the atoms. Most metals' empty p shells aren't projected on, so their neighbours' counts and shares take in part of that weight.", "These states are calculated without spin–orbit coupling, which would split Ir 5d.", "The remaining notes are on the crystal's structure and ground state.", "r²SCAN puts the magnetic metals Cr, Fe and Co too low in energy beside many of their compounds, so one that has been made can seem unstable, most of all where that element is among its competing phases.", "r²SCAN can give a metal moments that are too large, or that the real one lacks, and can choose the wrong order."], "caution": "The crystal's structure or ground state is in some doubt; see the notes after the results.", "values": {"filled_shells": {"Nb 4d": {"electrons_per_atom": 4.3, "centre_eV": -2.6, "lower_mark_eV": -5.0, "upper_mark_eV": -0.5}, "Fe 3d": {"electrons_per_atom": 6.7, "centre_eV": -2.69, "lower_mark_eV": -4.7, "upper_mark_eV": -0.9}, "Ir 5d": {"electrons_per_atom": 8.0, "centre_eV": -3.2, "lower_mark_eV": -5.1, "upper_mark_eV": -1.1}}, "states_at_the_fermi_level_per_eV_per_atom": 1.04, "mean_states_per_eV_per_atom_in_ranges_from_the_fermi_level": {"−1.5 to 0 eV": 1.03, "−0.3 to 0 eV": 0.92, "0 to 0.3 eV": 0.97, "0 to 1.5 eV": 0.87}, "shares_at_the_fermi_level_percent": {"Fe 3d": 48, "Nb 4d": 38, "Ir 5d": 5, "the rest": 9}, "states_at_the_fermi_level_per_eV_per_atom_of_its_element": {"Nb 4d": 1.57, "Fe 3d": 0.75, "Ir 5d": 0.67}}, "structure": {"cell": {"a": 4.837, "c": 7.9}, "sites": [["Nb", "1a", 0, 0, 0], ["Nb", "1a", 0, 0, 0.3917], ["Nb", "1b", "1/3", "2/3", 0.5354], ["Fe", "1c", "2/3", "1/3", 0.452], ["Fe", "1c", "2/3", "1/3", 0.9533], ["Fe", "3d", 0.497, 0.503, 0.2038], ["Fe", "3d", 0.835, 0.165, 0.7039], ["Ir", "1b", "1/3", "2/3", 0.9035]], "relaxed_in": "r²SCAN", "starting_structure": "a calculated one from the Alexandria database"}, "ground_state": {"method": "r²SCAN", "program": "our DFT code", "energy_above_hull_meV_per_atom": 94, "magnetic_order": "ferrimagnetic"}, "notes_on_the_results": {"notes": ["Within 1.5 eV of the Fermi level the density of states, per eV and atom and averaged over about 0.1 eV, is highest (1.80) at −1.40 eV. Within 1.5 eV of the Fermi level it is lowest (0.51) at +1.10 eV.", "The remaining notes are on the crystal's structure and ground state.", "Another structure of this formula, one from OQMD in space group R3m, lies 11 meV per atom below the crystal."]}, "run_times": {"this_property": ["Our DFT code, r²SCAN single point with density of states (12 atoms, 405 k-points, 2,304-point k-mesh for the density of states, spin-polarised): 88 s on 16 vCPUs (AMD EPYC)."]}}